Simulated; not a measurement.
{"formula": "C15H15N5O3Zn", "space_group": "P-1", "property": "orbital make-up of the electronic states", "method": {"name": "r²SCAN+rVV10, with Löwdin's projections of the states", "program": "our DFT code", "known_error": "In our tests on 61 crystals, our DFT code and VASP agreed within 0.05 eV on a centre and 1 point on a share nine times in ten, but another choice of orbitals often changes a share by 10 to 60% of itself, and typically moves a centre by 0.1 eV, or by 0.3 for an early metal's d and 0.7 for a metal's p."}, "notes": ["Our DFT code projects the states on free atoms' orbitals, made orthogonal by Löwdin's method, and our own script averages over energy, so counts and shares are approximate.", "A shell's centre is the mean energy of the middle 80% of its filled states, over all its element's atoms, and its marks are the means around their 10% and 90% points. Its count includes its share of the bonds, so a formally empty shell has one too.", "In our tests against measurement (in arXiv:1505.05245 and arXiv:2007.11150), r²SCAN put the d states of Zn and Cd 1.6 to 3.2 eV too high.", "Energies are from the valence-band top, and states are counted down to −12 eV, or −17 for Zn 3d. A shell may have gaps between its marks, so its centre is a mean and needn't be a level. Weight in a distant band can pull a mark far out, and the centre too.", "The shares of the highest filled and the lowest empty state are means over any states that are degenerate with them. Those within 0.3 eV can differ, since a flatter band nearby can outweigh that state.", "The rest of the states lies in shells that aren't named, such as most elements' outer s, or in no orbital, as between the atoms. Most metals' empty p shells aren't projected on, so their neighbours' counts and shares take in part of that weight.", "The remaining notes are on the crystal's structure and ground state.", "In a crystal of molecules, the gap in r²SCAN+rVV10 was typically 35 to 45% narrower than by G₀W₀ in our tests."], "caution": "Some of these results are doubtful; see the notes after them.", "structure": {"cell": {"a": 8.446, "b": 9.469, "c": 10.879, "alpha": 89.3, "beta": 63.16, "gamma": 82.52}, "sites": [["Zn", "2i", 0.2051, 0.1863, 0.1443], ["C", "2i", 0.0177, 0.9395, 0.1786], ["C", "2i", 0.0446, 0.4804, 0.1336], ["C", "2i", 0.1718, 0.6455, 0.7702], ["C", "2i", 0.1742, 0.9143, 0.0343], ["C", "2i", 0.1675, 0.1595, 0.43], ["C", "2i", 0.2484, 0.5067, 0.7594], ["C", "2i", 0.2829, 0.6437, 0.3308], ["C", "2i", 0.3003, 0.7537, 0.4073], ["C", "2i", 0.3734, 0.0494, 0.8664], ["C", "2i", 0.3808, 0.2641, 0.4362], ["C", "2i", 0.3921, 0.2706, 0.3069], ["C", "2i", 0.3822, 0.6295, 0.1893], ["C", "2i", 0.4174, 0.8487, 0.3375], ["C", "2i", 0.4829, 0.1595, 0.8074], ["C", "2i", 0.4983, 0.273, 0.8862], ["O", "2i", -0.0059, 0.955, 0.7475], ["O", "2i", 0.0914, 0.15, 0.7846], ["O", "2i", 0.4122, 0.2895, 0.0189], ["N", "2i", 0.0116, 0.3478, 0.1627], ["N", "2i", 0.1086, 0.4293, 0.8213], ["N", "2i", 0.2379, 0.1935, 0.5122], ["N", "2i", 0.2579, 0.2044, 0.3043], ["N", "2i", 0.2734, 0.0348, -0.0043], ["H", "2i", 0.0534, 0.1034, 0.4623], ["H", "2i", 0.1132, 0.3202, 0.8256], ["H", "2i", 0.1237, 0.8894, 0.9615], ["H", "2i", 0.1759, 0.5121, 0.0795], ["H", "2i", 0.1897, 0.1694, 0.6158], ["H", "2i", 0.2337, 0.7403, 0.7343], ["H", "2i", 0.1926, 0.5669, 0.3838], ["H", "2i", 0.2612, 0.8184, 0.0363], ["H", "2i", 0.2231, 0.7644, 0.5185], ["H", "2i", 0.3862, 0.4577, 0.7154], ["H", "2i", 0.3786, 0.9706, 0.7915], ["H", "2i", 0.3764, 0.5402, 0.1306], ["H", "2i", 0.4339, 0.9344, 0.3944], ["H", "2i", 0.4593, 0.303, 0.4804], ["H", "2i", 0.4839, 0.3176, 0.2162]], "relaxed_in": "r²SCAN+rVV10", "starting_structure": "a measured one from the Crystallography Open Database"}, "values": {"filled_shells": {"Zn 3d": {"electrons_per_atom": 9.9, "centre_eV": -4.86, "lower_mark_eV": -6.1, "upper_mark_eV": -2.7}, "C 2p": {"electrons_per_atom": 2.7, "centre_eV": -5.45, "lower_mark_eV": -10.0, "upper_mark_eV": -1.1}, "O 2p": {"electrons_per_atom": 4.8, "centre_eV": -3.67, "lower_mark_eV": -7.7, "upper_mark_eV": -0.9}, "N 2p": {"electrons_per_atom": 3.7, "centre_eV": -5.62, "lower_mark_eV": -10.7, "upper_mark_eV": -2.0}, "H 1s": {"electrons_per_atom": 0.7, "centre_eV": -6.95, "lower_mark_eV": -10.7, "upper_mark_eV": -3.7}}, "shares_within_0.3_eV_of_the_valence_band_top_percent": {"C 2p": 61, "O 2p": 27, "N 2p": 8, "Zn 3d": 1, "H 1s": 1, "the rest": 2}, "shares_within_0.3_eV_of_the_conduction_band_bottom_percent": {"C 2p": 68, "N 2p": 20, "O 2p": 4, "H 1s": 3, "the rest": 4}, "shares_of_the_highest_filled_state_percent": {"C 2p": 62, "O 2p": 25, "N 2p": 9, "H 1s": 1, "Zn 3d": 1, "the rest": 2}, "shares_of_the_lowest_empty_state_percent": {"C 2p": 69, "N 2p": 19, "O 2p": 5, "H 1s": 3, "the rest": 4}}, "ground_state": {"method": "r²SCAN+rVV10", "program": "our DFT code", "energy_above_hull_meV_per_atom": 181, "magnetic_order": "none"}, "notes_on_the_results": {"notes": ["What a shell has below the lowest energy that is counted, as in the 2s bands of N, O and F, is left out, so its count can be short. That limit may run through a band here, so the marks and centres of C 2p, N 2p and H 1s may depend on it.", "The remaining notes are on the crystal's structure and ground state.", "Its volume ends 7% smaller than in the measured structure from which it began. The calculation leaves out thermal and zero-point expansion."]}, "run_times": {"this_property": ["Our DFT code, r²SCAN+rVV10 single point with density of states (78 atoms, 36 k-points, 252-point k-mesh for the density of states): 2.8 min on 16 vCPUs (AMD EPYC)."]}}